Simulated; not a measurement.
{"formula": "La2TeS2", "space_group": "P-3m1", "property": "Seebeck coefficient against doping and temperature", "of": {"carriers": "electrons"}, "method": {"name": "Boltzmann equation at a constant relaxation time, on HSE06's bands with spin–orbit coupling, as our own script fitted them to its levels and r²SCAN's", "program": "The DFT code and BoltzTraP2 26.3.1", "known_error": "In our only tests with gaps over 1 eV in r²SCAN, on three oxides and TiCoSb, whose gaps reach 2.2 eV, it fell short of all 14 measured coefficients, typically by a third."}, "notes": ["BoltzTraP2 interpolated the bands from 135 k-points that symmetry leaves distinct, and misses further points near the edges by about 3 meV.", "Each mass is that of one parabolic band with as many electrons and the same conductivity or Seebeck coefficient.", "The values without an axis are for grains of all orientations side by side.", "While one sign of carrier conducts, the coefficient depends on how the relaxation time changes with energy, and not on its length. The second set of values has scattering in proportion to the density of states, which in doped crystals missed measurements by more, nearly always falling short, and sometimes had the wrong sign.", "Doping only moves the Fermi level in the static crystal's bands, which is crude at 10²¹ per cm³. Phonon drag and polarons are left out, and whether the crystal can be so doped or so heated isn't calculated.", "The remaining notes are on the crystal's structure and ground state.", "The gap in r²SCAN+rVV10 is typically 20 to 30% too narrow, by our tests."], "caution": "Some of these results are doubtful; see the notes after them.", "values": {"net_doping_per_cm3": [1e+18, 1e+19, 1e+20, 1e+21], "seebeck_coefficient_microvolt_per_K": {"300 K": [-477, -282, -112, -39], "600 K": [-571, -374, -188, -74], "900 K": [-634, -437, -247, -106]}, "seebeck_coefficient_with_scattering_by_density_of_states_microvolt_per_K": {"300 K": [-426, -233, -75, 15], "600 K": [-512, -315, -131, 6], "900 K": [-563, -365, -173, -14]}, "seebeck_coefficient_by_axis_microvolt_per_K": {"a": {"300 K": [-477, -282, -112, -29], "600 K": [-567, -370, -183, -56], "900 K": [-624, -426, -235, -85]}, "c": {"300 K": [-477, -282, -114, -60], "600 K": [-580, -384, -202, -106], "900 K": [-662, -464, -277, -142]}}, "conductivity_over_relaxation_time_1e18_per_ohm_m_s": {"300 K": [0.05, 0.5, 4.7, 33], "600 K": [0.046, 0.46, 4.4, 31], "900 K": [0.04, 0.4, 3.8, 28]}, "conductivity_over_relaxation_time_by_axis_1e18_per_ohm_m_s": {"a": {"300 K": [0.056, 0.56, 5.3, 33], "600 K": [0.051, 0.51, 4.9, 30], "900 K": [0.043, 0.43, 4.1, 26]}, "c": {"300 K": [0.037, 0.37, 3.5, 32], "600 K": [0.035, 0.35, 3.4, 32], "900 K": [0.033, 0.33, 3.3, 30]}}, "fermi_level_above_the_conduction_band_bottom_eV": {"300 K": [-0.08, -0.02, 0.08, 0.32], "600 K": [-0.22, -0.09, 0.05, 0.3], "900 K": [-0.38, -0.2, -0.01, 0.26]}, "conductivity_mass_in_electron_masses": {"300 K": [0.57, 0.57, 0.59, 0.86], "600 K": [0.62, 0.62, 0.64, 0.91], "900 K": [0.71, 0.71, 0.74, 1.0]}, "seebeck_mass_in_electron_masses": {"300 K": [0.88, 0.88, 0.89, 1.3], "600 K": [0.91, 0.91, 0.93, 1.3], "900 K": [0.99, 1.0, 1.0, 1.3]}, "highest_power_factor_over_relaxation_time_1e10_W_per_m_K2_s": {"300 K": 6.1, "600 K": 17, "900 K": 32}, "doping_at_that_power_factor_per_cm3": {"300 K": 7e+19, "600 K": 1e+21, "900 K": 7e+20}, "seebeck_coefficient_at_that_power_factor_microvolt_per_K": {"300 K": -131, "600 K": -74, "900 K": -123}, "with_a_coefficient_of_at_least_100_microvolt_per_K": {"highest_power_factor_over_relaxation_time_1e10_W_per_m_K2_s": {"600 K": 17}, "doping_at_that_power_factor_per_cm3": {"600 K": 2e+20}, "seebeck_coefficient_at_that_power_factor_microvolt_per_K": {"600 K": -132}}, "gap_of_these_bands_eV": 2.5}, "structure": {"cell": {"a": 4.72, "c": 7.802}, "sites": [["La", "2d", "1/3", "2/3", 0.2658], ["Te", "1a", 0, 0, 0], ["S", "2d", "1/3", "2/3", 0.6365]], "relaxed_in": "r²SCAN+rVV10", "starting_structure": "a guess, made by putting other elements into another crystal's structure, and relaxing or resizing it with learned potentials"}, "ground_state": {"method": "r²SCAN+rVV10", "program": "dft", "energy_above_hull_meV_per_atom": 0, "magnetic_order": "none"}, "notes_on_the_results": {"notes": ["The bands are r²SCAN's, corrected by a fit to HSE06's own levels at 75 k-points. Near the edges the fit misses a point that is left out of it by about 6 meV, on average.", "The bands have a gap of 2.50 eV, against a gap of 2.08 eV in r²SCAN with spin–orbit coupling. HSE06 places f bands only roughly, so these results would be unreliable if the narrow f bands of La lay near a band edge, which this calculation doesn't tell.", "Within 0.3 eV of their bottom, the conduction bands have minima at K (2 valleys). Valleys with a barrier of under 15 meV between them count as one.", "The highest power factor is sought among the dopings of 10¹⁷ to 10²¹ per cm³ that give the coefficient the carriers' own sign, and leave the Fermi level within 0.5 eV of the gap. At 600 K it is still rising at one of those limits. At 600 K its coefficient is under 100 μV/K in size, so the carriers' own conduction of heat would leave a poor thermoelectric."]}, "run_times": {"this_property": ["r²SCAN single point, 2 runs (5 atoms): 5 s (75 k-points) and 9 s (288 k-points) on 4 vCPUs (AMD EPYC).", "r²SCAN single point with band energies, 2 runs (5 atoms, 75 k-points): 6 s (bands at 7 k-points) and 8 s (bands at 69 k-points) on 4 vCPUs (AMD EPYC).", "r²SCAN+SOC single point with band energies, 4 runs (5 atoms, 75 k-points): from 10 s (bands at 7 k-points) to 21 s (bands at 29 k-points) on 4 vCPUs (AMD EPYC), summing to 57 s.", "r²SCAN+SOC single point with band energies (5 atoms, 75 k-points, bands at 101 k-points): 11 s on 16 vCPUs (AMD EPYC).", "Gaussian-process model of a hybrid's correction to the bands, 4 runs: 1 to 2 s each on 4 vCPUs, summing to 6 s.", "HSE06+SOC single point with band energies, 3 runs (5 atoms, 36 k-points, light settings): from 60 s (bands at 20 k-points) to 86 s (bands at 28 k-points) on 16 vCPUs (AMD EPYC), summing to 3.5 min.", "BoltzTraP2, band interpolation and Boltzmann transport (5 atoms, 6 bands, 135 irreducible k-points): 4 s on 4 vCPUs (Intel Xeon).", "BoltzTraP2, band interpolation and search for valleys (5 atoms, 6 bands, 135 irreducible k-points): 2 s on 4 vCPUs (Intel Xeon).", "Together these used 66 vCPU-minutes."]}}